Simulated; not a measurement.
{"formula": "Ti4AuGeN2", "space_group": "P-6m2", "property": "optical response and colour of a metal", "method": {"name": "r²SCAN", "program": "dft", "known_error": "In our tests on 21 metals, its reflectance near 633 nm missed the measured one by 4 percentage points in the median, but by 19 to 28 in copper, TiN and AuAl₂, and in an earlier test by 38 in VN."}, "notes": ["The spectrum is that of independent particles, without local fields or spin–orbit coupling. The free electrons' damping isn't calculated, but taken as 0.1 eV. The transitions between bands are smeared by 0.1 eV, and their lifetimes, which would smooth peaks and dips, are left out.", "A reflectance is a flat surface's at normal incidence, and the colour is that of its mirror reflection in daylight. They and ε are means over polarisations. The film is free-standing and has that mean ε, and the sunlight is AM1.5G. The sphere is far smaller than the wavelength, and a value for a range is a mean over photon energy. The dip is the lowest clear local minimum from 390 to 750 nm, and its place is only rough.", "The lowest plasmon is taken as the first energy at which ε₁ rises through zero with an ε₂ under 2, or under 5 if that zero is sharp. The strongest peak of energy loss can lie far higher. Over 8 eV ε₁ often grazes zero, so the plasmon can be many eV wide, and another zero could have counted. Its energy hasn't been tested against measurement."], "values": {"unscreened_plasma_energy_of_free_electrons_eV": 3.51, "least_unscreened_plasma_energy_over_polarisations_eV": 1.8, "polarisation_of_plasmon_and_onset": "across c", "lowest_plasmon_eV": 15.41, "interband_onset_eV": null, "reflectance_percent": {"450 nm": 52, "550 nm": 56, "633 nm": 51, "650 nm": 52}, "permittivity_at_633_nm": {"ε1": 1.2, "ε2": 19}, "dip_in_reflectance": {"wavelength_nm": 630, "reflectance_percent": 51}, "interband_ε2": {"0.5 eV": 67, "0.75 eV": 49, "1 eV": 59, "1.25 eV": 36, "1.5 eV": 28, "2 eV": 19, "3 eV": 12, "5 eV": 9.1}, "colour_CIELAB": {"L*": 79, "a*": -4, "b*": 2, "C*": 4}, "sunlight_absorbed_by_an_opaque_piece_percent": 40, "daylight_through_a_10_nm_film_percent": 22, "width_of_hyperbolic_range_eV": 0.0, "absorption_of_a_small_sphere_in_water_um2_per_um3": {"400 to 700 nm": 16, "700 to 1350 nm": 4.7}, "mean_interband_ε2_from_800_to_2500_nm": 47}, "structure": {"cell": {"a": 3.028, "c": 13.129}, "sites": [["Ti", "2g", 0, 0, 0.3435], ["Ti", "2h", "1/3", "2/3", 0.17], ["Au", "1a", 0, 0, 0], ["Ge", "1d", "1/3", "2/3", 0.5], ["N", "2i", "2/3", "1/3", 0.2545]], "relaxed_in": "r²SCAN", "starting_structure": "a calculated one from the Open Quantum Materials Database"}, "ground_state": {"method": "r²SCAN", "program": "dft", "energy_above_hull_meV_per_atom": 53, "magnetic_order": "none"}, "notes_on_the_results": {"notes": ["The free electrons' plasma energy is 3.51 eV (4.1 across c and 1.8 along c). The plasmon is given for light polarised across c, where the crystal conducts best. That polarisation's ε₁ first rises through zero at 0.70 eV, but with an ε₂ of 55 that is too damped to count as a plasmon. The lowest zero that is sharp, or has little loss, is the plasmon at 15.41 eV.", "Up to 8 eV, the mean ε₂ of the transitions between bands has a local peak of 11 at 5.4 eV. For light polarised across c, the ε₂ of the transitions between bands is already over 1 at 0.3 eV, the lowest energy that is looked at, so no onset is given. A clear window, in which it stays under 1 just above the plasmon, is looked for only where the plasmon lies under 5 eV.", "Between 0.5 and 5 eV, a small sphere of it in water absorbs with its most prominent peak at 3.88 eV, where its cross-section for each volume is 41 μm² per μm³ and ε is −0.02 + 8.5i for the polarisation that absorbs most. The sphere's plasmon needs ε₁ near −3.5 and a small ε₂.", "From 5.25 eV to 6.28 eV, ε₁ is negative for one polarisation and positive for another, and that is the widest of several such stretches. But to count as hyperbolic it has to be larger in size than ε₂ in both, and no such range is 0.05 eV wide. Within that stretch it comes nearest at 6.00 eV, where ε is −2.5 + 7.8i across c and 2.8 + 11i along c."]}, "run_times": {"this_property": ["r²SCAN single point with independent-particle optics (8 atoms, 784 k-points, 101 bands, k·p interpolation between the k-points): 90 s on 4 vCPUs (AMD EPYC)."]}}